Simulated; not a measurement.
{"material": "amorphous Si₄₇Al₃₅Zr₁₈ oxide", "family": "silicate glasses and oxynitrides", "design": {"base": "Si", "second": "Al", "second_percent": 35, "third": "Zr", "third_percent": 18, "fourth": null, "fourth_percent": 0, "nitrogen": 0}, "nominal_atomic_percent": {"Al": 12.39, "O": 64.6, "Si": 16.64, "Zr": 6.37}, "method": "One cell of this glass, which learned potentials quenched from the melt and DFT then relaxed. One cell's values scatter about the glass's. Springs kept the hot anions from pairing. So fast a quench leaves more disorder than a real glass has, and the composition may really crystallise or unmix. VASP then calculated the cells in r²SCAN+rVV10 at one k-point, without spin. A cell counts as relaxed if no force is over 0.15 eV/Å. A learned potential proposes how the ions follow a strain or a field, and directions in which it slides are pinned. That can leave one cell's modulus a fifth too high. The moduli are Voigt's averages, an upper bound. Neighbours are counted within 1.32 times the cation's usual distance to its three nearest anions, and their means are over the cations. The mean bond length averages each kind of bond's median. The formation energy is from the elements' crystals and molecules, whose runs had their own cutoff and k-meshes, with no correction. The electrons' responses are plain r²SCAN's. The spectrum is of independent electrons on a finer mesh, with the empty bands raised by HSE06's shift. Tauc's line is fitted where α is 30,000 to 200,000 per cm, and no gap is given where it ends well below the cells' lowest transitions. The index is at 633 nm, from ε∞ in a finite field, with that spectrum's dispersion.", "check_against_measurements": {"summary": "Against measurements on dense films and bulk glasses of oxides and oxynitrides, this method's mean error, and its root-mean-square error in a change, were: density 1% low and 5% (45 cases); Young's modulus 18% low and 21% (29 cases); index 1% high and 3% (34 cases); dielectric constant κ 3% low and 37% (76 cases); Tauc gap 13% low and 23% (31 cases, and 1 with no value). Over amorphous materials of all sorts, they were 1% high and 2% for 50 bond lengths, and 1% high and 13% for 53 coordination numbers. No formation energy or thermal conductivity was compared.", "properties": {"density": {"bar": "met", "least_change_taken_as_resolved": "12%"}, "Young's modulus": {"bar": "missed, with an error in a change of 21% (23% among films), against a bar of 11% and 64% for predicting no change", "least_change_taken_as_resolved": "26%"}, "refractive index": {"bar": "missed, with an error in a change of 4.1% among films, against a bar of 3.5% and 19% for predicting no change", "least_change_taken_as_resolved": "7%"}, "dielectric constant κ": {"bar": "missed, with an error in a change of 37% (45% among films), against a bar of 15% and 90% for predicting no change", "least_change_taken_as_resolved": "45%"}, "Tauc gap": {"bar": "missed, with an error in a change of 23%, against a bar of 9% and 39% for predicting no change", "least_change_taken_as_resolved": "26%"}, "mean bond length": {"bar": "missed, with an error in a change of 2.7% among films, against a bar of 2% and 22% for predicting no change", "least_change_taken_as_resolved": "4%"}, "mean coordination number": {"bar": "missed, with an error in a change of 13% (15% among films), against a bar of 10% and 69% for predicting no change", "least_change_taken_as_resolved": "17%"}}}, "atoms_in_the_cell": {"Al": 12, "O": 64, "Si": 17, "Zr": 6}, "density_g_per_cm3": 2.906, "youngs_modulus_gpa": 78.196, "mean_coordination": 4.429, "mean_bond_length_angstrom": 1.8, "formation_energy_ev_per_atom": -3.125, "static_dielectric_constant": 6.72, "refractive_index": 1.626, "tauc_gap_ev": 5.933, "bulk_modulus_gpa": 58.592, "shear_modulus_gpa": 30.604, "electronic_dielectric_constant": 2.598, "hse06_gap_between_levels_at_gamma_ev": 5.596, "failures": [], "structure_from_the_learned_potential": {"cubic_cell_side_angstrom": 11.101, "positions_angstrom": {"Al": [[5.109, 5.376, 5.523], [6.926, 6.319, 7.614], [7.728, 1.342, 2.036], [9.263, 2.961, 10.855], [9.589, 10.275, 7.53], [1.723, 4.637, 8.945], [2.039, 2.002, 8.362], [7.82, 6.782, 4.423], [9.393, 10.762, 0.993], [1.815, 1.514, 5.374], [4.161, 3.672, 10.324], [2.202, 6.438, 5.015]], "O": [[8.199, 6.748, 1.745], [4.98, 7.553, 10.716], [2.727, 7.311, 0.983], [10.242, 7.166, 0.139], [9.845, 8.683, 6.969], [10.551, 2.046, 10.29], [0.693, 7.533, 2.751], [5.062, 6.443, 1.891], [5.267, 8.874, 2.863], [0.672, 7.295, 5.389], [0.374, 2.46, 5.493], [3.83, 4.157, 2.75], [7.986, 8.257, 10.635], [2.537, 1.31, 6.913], [2.376, 9.542, 2.366], [3.44, 4.992, 5.27], [5.055, 0.065, 1.281], [7.925, 2.302, 5.002], [4.185, 0.072, 3.611], [2.68, 5.86, 8.179], [1.715, 0.869, 9.767], [9.61, 6.761, 4.306], [8.249, 10.249, 8.807], [5.857, 3.862, 5.24], [0.815, 3.32, 7.976], [10.47, 9.294, 4.135], [7.691, 8.554, 4.287], [6.434, 2.562, 2.876], [4.12, 8.183, 8.38], [3.472, 9.73, 10.433], [0.699, 5.243, 10.171], [8.595, 2.881, 1.414], [10.691, 4.886, 6.386], [3.748, 5.214, 10.935], [4.941, 0.945, 9.674], [5.422, 3.557, 9.157], [7.194, 1.362, 7.545], [1.632, 0.12, 4.336], [9.357, 4.76, 10.955], [5.766, 6.638, 4.378], [5.2, 6.073, 7.157], [10.761, 10.688, 11.053], [9.454, 2.621, 7.12], [7.907, 6.266, 6.151], [5.998, 9.678, 9.639], [7.481, 5.136, 8.703], [8.93, 0.12, 6.055], [7.135, 7.914, 8.138], [3.221, 7.343, 3.534], [9.963, 6.367, 8.696], [2.595, 0.964, 1.875], [2.81, 2.546, 4.227], [7.89, 0.521, 0.343], [9.128, 9.171, 1.672], [9.237, 0.501, 2.571], [6.556, 4.631, 0.099], [6.866, 11.044, 3.086], [4.197, 2.516, 0.556], [3.226, 7.371, 6.098], [2.778, 3.264, 9.36], [10.738, 0.144, 8.394], [7.669, 4.779, 3.62], [7.787, 2.733, 9.864], [1.523, 5.139, 3.898]], "Si": [[6.998, 3.398, 4.248], [5.403, 10.472, 2.696], [8.923, 7.847, 0.792], [10.878, 7.743, 4.091], [10.867, 3.333, 6.674], [4.586, 8.801, 9.782], [6.824, 4.078, 9.662], [7.43, 8.915, 9.296], [8.353, 1.651, 6.454], [0.06, 0.606, 9.88], [4.882, 7.354, 3.205], [2.774, 4.167, 3.993], [2.561, 10.965, 3.1], [2.175, 7.948, 2.332], [4.117, 6.554, 0.547], [3.71, 6.885, 7.523], [10.36, 5.914, 10.196]], "Zr": [[7.855, 4.815, 1.522], [6.866, 0.81, 9.453], [3.514, 0.515, 10.973], [8.728, 10.156, 4.071], [4.236, 2.244, 2.495], [9.949, 6.722, 6.707]]}}, "structure_relaxed_by_dft": {"cubic_cell_side_angstrom": 11.068, "positions_angstrom": {"Al": [[5.072, 5.347, 5.522], [6.902, 6.31, 7.591], [7.713, 1.35, 2.035], [9.247, 2.96, 10.836], [9.548, 10.247, 7.51], [1.72, 4.622, 8.92], [2.056, 1.996, 8.321], [7.792, 6.748, 4.413], [9.373, 10.743, 0.995], [1.81, 1.49, 5.353], [4.166, 3.642, 10.285], [2.193, 6.425, 4.996]], "O": [[8.171, 6.735, 1.738], [4.995, 7.532, 10.685], [2.733, 7.269, 0.966], [10.225, 7.169, 0.14], [9.802, 8.656, 6.949], [10.531, 2.042, 10.268], [0.677, 7.505, 2.721], [5.069, 6.406, 1.888], [5.255, 8.842, 2.845], [0.671, 7.282, 5.367], [0.347, 2.399, 5.491], [3.829, 4.15, 2.751], [7.958, 8.244, 10.604], [2.574, 1.325, 6.873], [2.381, 9.501, 2.339], [3.404, 4.963, 5.267], [5.049, 0.063, 1.269], [7.908, 2.291, 4.982], [4.178, 0.07, 3.6], [2.647, 5.852, 8.13], [1.714, 0.869, 9.72], [9.58, 6.735, 4.282], [8.223, 10.236, 8.783], [5.821, 3.835, 5.244], [0.817, 3.304, 7.95], [10.443, 9.28, 4.122], [7.668, 8.519, 4.271], [6.413, 2.561, 2.873], [4.091, 8.176, 8.362], [3.441, 9.684, 10.438], [0.715, 5.223, 10.163], [8.568, 2.882, 1.419], [10.676, 4.864, 6.338], [3.764, 5.194, 10.868], [4.89, 0.944, 9.634], [5.424, 3.512, 9.111], [7.147, 1.37, 7.52], [1.632, 0.09, 4.329], [9.328, 4.759, 10.934], [5.733, 6.603, 4.383], [5.176, 6.056, 7.149], [10.735, 10.643, 11.012], [9.404, 2.634, 7.117], [7.89, 6.24, 6.14], [5.971, 9.668, 9.616], [7.463, 5.135, 8.681], [8.898, 0.123, 6.052], [7.095, 7.906, 8.106], [3.206, 7.308, 3.515], [9.94, 6.336, 8.675], [2.582, 0.959, 1.868], [2.78, 2.529, 4.204], [7.867, 0.526, 0.345], [9.101, 9.157, 1.679], [9.221, 0.515, 2.568], [6.527, 4.605, 0.098], [6.851, 11.023, 3.087], [4.19, 2.506, 0.558], [3.231, 7.363, 6.06], [2.782, 3.254, 9.322], [10.707, 0.154, 8.351], [7.642, 4.78, 3.634], [7.784, 2.725, 9.834], [1.502, 5.131, 3.873]], "Si": [[6.969, 3.39, 4.248], [5.397, 10.44, 2.683], [8.899, 7.837, 0.792], [10.838, 7.725, 4.067], [10.829, 3.312, 6.656], [4.567, 8.783, 9.765], [6.815, 4.06, 9.628], [7.402, 8.904, 9.267], [8.319, 1.649, 6.441], [0.062, 0.603, 9.841], [4.868, 7.324, 3.2], [2.745, 4.15, 3.975], [2.557, 10.917, 3.089], [2.164, 7.909, 2.308], [4.129, 6.522, 0.539], [3.693, 6.881, 7.496], [10.341, 5.898, 10.183]], "Zr": [[7.821, 4.807, 1.529], [6.824, 0.826, 9.423], [3.48, 0.509, 10.944], [8.695, 10.13, 4.065], [4.229, 2.236, 2.495], [9.932, 6.698, 6.691]]}}, "run_times": ["melt and quench on the learned potential PET-MAD-S 1.6 (with VASP's single points, to correct its pressure), 6 runs (96 to 99 atoms): 3,388 to 10,844 s each on 4 vCPUs (AMD EPYC, Intel Xeon).", "r²SCAN+rVV10 relaxation in VASP, 6 runs (96 to 99 atoms): 220 to 508 s each on 16 vCPUs (AMD EPYC).", "r²SCAN response to a field in VASP, 4 runs (96 to 99 atoms): 1,284 to 1,546 s each on 16 vCPUs (AMD EPYC).", "r²SCAN response to a field in VASP (again, by damped steps, as the Born charges had missed their sum rule) (99 atoms): 1,383 s on 16 vCPUs (Intel Xeon).", "r²SCAN+rVV10 force constants in VASP, 4 runs (96 to 99 atoms): 355 to 694 s each on 16 vCPUs (Intel Xeon).", "r²SCAN+rVV10 elastic constants in VASP, 6 runs (96 to 99 atoms): 525 to 1,029 s each on 16 vCPUs (AMD EPYC, Intel Xeon).", "HSE06 levels in VASP, 4 runs (96 to 99 atoms): 134 to 406 s each on 16 vCPUs (AMD EPYC).", "r²SCAN optical spectrum in VASP, 4 runs (96 to 99 atoms): 478 to 665 s each on 16 vCPUs (AMD EPYC, Intel Xeon)."]}